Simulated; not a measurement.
{"formula": "Tl2TcBr5Cl", "space_group": "I4mm", "property": "effective masses", "method": {"name": "r²SCAN+rVV10 without spin–orbit coupling or phonons, as the bare bands' conductivity masses, averaged over each edge's carriers at 300 K", "program": "The DFT code and BoltzTraP2 26.3.1", "known_error": "We have no test on magnets, whose masses depend strongly on the functional."}, "notes": ["A carrier's mass is the harmonic mean over directions.", "The distance to the next band is the least at one k-point, among the states within 0.1 eV of the edge.", "Spin–orbit coupling on its heavy atoms can change the masses markedly.", "Spin–orbit coupling splits a degenerate valence top, and can make the holes' density-of-states mass lighter.", "The moments are held in their order, which a real crystal may have lost at 300 K. Another order, even of nearly the same energy, can halve or double a heavy mass.", "The remaining notes are on the crystal's structure and ground state.", "Without a U, the gap in r²SCAN+rVV10 of a compound with moments on an open d shell can be several times too narrow.", "r²SCAN+rVV10 can choose the wrong magnetic order, or give one to a crystal that really has none."], "caution": "Some of these results are doubtful; see the notes after them.", "values": {"electron_mass_mₑ": 1.4, "electron_masses_by_direction_mₑ": {"in the ab plane": 1.1, "along c": 5.4}, "electron_density_of_states_mass_mₑ": 1.5, "effective_density_of_conduction_states_at_300_K_per_cm3": 4.5e+19, "distance_to_the_next_conduction_band_of_its_spin_eV": 0.19, "hole_mass_mₑ": 2.3, "hole_masses_by_direction_mₑ": {"in the ab plane": 1.8, "along c": 4.4}, "hole_density_of_states_mass_mₑ": 3.5, "effective_density_of_valence_states_at_300_K_per_cm3": 1.6e+20, "distance_to_the_next_valence_band_of_its_spin_eV": 0.0}, "structure": {"cell": {"a": 7.239, "c": 9.978}, "sites": [["Tl", "4b", 0, 0.5, 0], ["Tc", "2a", 0, 0, 0.2525], ["Br", "2a", 0, 0, 0.0025], ["Br", "8c", 0.2451, 0.2451, 0.2505], ["Cl", "2a", 0, 0, 0.4886]], "relaxed_in": "r²SCAN+rVV10", "starting_structure": "a calculated one from the Alexandria database"}, "ground_state": {"method": "r²SCAN+rVV10", "program": "dft", "energy_above_hull_meV_per_atom": 2, "magnetic_order": "antiferromagnetic"}, "notes_on_the_results": {"notes": ["Two bands of one spin meet at the valence top, to within 5 meV.", "HSE06 puts a band edge in another valley, so the masses may differ from these.", "The magnetic cell is twice as large as the crystal's primitive cell. That folds the bands, so the next band can be the same one, brought from another wavevector."]}, "run_times": {"this_property": ["r²SCAN+rVV10 single point with band energies, 5 runs (18 atoms, 72 k-points, spin-polarised): from 25 s (bands at 18 k-points) to 3.6 min (bands at 320 k-points) on 16 vCPUs, summing to 8.0 min.", "BoltzTraP2, band interpolation and Boltzmann transport (18 atoms, 22 bands, 315 irreducible k-points): 5 s on 4 vCPUs (Intel Xeon).", "Together these used 2.1 vCPU-hours."]}}